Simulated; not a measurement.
{"formula": "BeO", "space_group": "P4_2/mnm", "property": "infrared spectrum", "method": {"name": "r²SCAN, from the harmonic vibrations at Γ and the Born charges", "program": "dft", "known_error": "In our tests of r²SCAN on 200 measured infrared and Raman lines of 41 crystals, half of the frequencies were within 1.6% and nine in ten within 7%, soft ones worst, but no intensity was compared with a measurement."}, "notes": ["The lines are at their harmonic, transverse frequencies. Stability away from Γ wasn't calculated. Only some are described one by one, mostly the strongest. Intensities are areas, averaged over directions and for a mole of the formula as it's written. A relative one has the largest as 100, and is null where symmetry forbids the line. Brackets give the direction of the field that is absorbed. Only the main shares of the kinetic energy are given. A line with no motion named may still stretch bonds.", "The remaining notes are on the crystal's structure and ground state.", "A real form can lie above another if it is made at high pressure or temperature. DFT can also misrank two forms, as r²SCAN puts rutile above anatase, and hcp Co above bcc.", "The gap in r²SCAN is typically 20 to 30% too narrow, by our tests."], "caution": "The crystal's structure or ground state is in some doubt; see the notes after the results.", "structure": {"cell": {"a": 4.604, "c": 2.683}, "sites": [["Be", "4f", 0.1733, 0.1733, 0], ["O", "4g", 0.1888, 0.8112, 0]], "relaxed_in": "r²SCAN", "starting_structure": "a calculated one from the Materials Project"}, "values": {"infrared_active_lines": 4, "strongest_line_cm-1": 701, "its_intensity_km_per_mol": 884, "total_intensity_km_per_mol": 1690, "highest_polar_longitudinal_frequency_cm-1": 1171, "lines": [{"frequency_cm-1": 189, "symmetry": "B1g", "relative_intensity": null, "raman_active": true, "kinetic_energy": "O 77%, Be 23%"}, {"frequency_cm-1": 593, "symmetry": "Eu (⊥ c)", "relative_intensity": 26, "raman_active": false, "kinetic_energy": "O 80%, Be 20%"}, {"frequency_cm-1": 701, "symmetry": "Eu (⊥ c)", "relative_intensity": 100, "raman_active": false, "kinetic_energy": "O 54%, Be 46%", "motion": "stretches Be–O"}, {"frequency_cm-1": 801, "symmetry": "Eu (⊥ c)", "relative_intensity": 3, "raman_active": false, "kinetic_energy": "Be 98%", "motion": "stretches Be–O"}, {"frequency_cm-1": 827, "symmetry": "A2u (∥ c)", "relative_intensity": 62, "raman_active": false, "kinetic_energy": "Be 64%, O 36%", "motion": "stretches Be–O"}, {"frequency_cm-1": 996, "symmetry": "B2g", "relative_intensity": null, "raman_active": true, "kinetic_energy": "Be 79%, O 21%"}], "all_absorbing_lines_cm-1": [593, 701, 801, 827], "their_relative_intensities": [26, 100, 3, 62]}, "measured": ["Measured on BeO (P63mc): zone-centre LO phonon 32.7 THz.", "Measured on BeO (wurtzite (bromellite), P63mc): zone-centre LO phonon 1097 cm⁻¹ (E1)."], "ground_state": {"method": "r²SCAN", "program": "dft", "energy_above_hull_meV_per_atom": 15, "magnetic_order": "none"}, "notes_on_the_results": {"notes": ["By symmetry, the optical modes are 2A1g + 2B1g + 2B2g + 2Eg, seen in Raman spectra alone; A2u + 3Eu, seen in infrared spectra alone; and 2A2g + 2B1u, seen in neither.", "The Born charges, as means over directions and each element's atoms, are 1.82 for Be and −1.82 for O.", "The remaining notes are on the crystal's structure and ground state.", "The crystal lies 15 meV per atom above another structure of this formula, a measured one (COD 9008861) in space group P6_3mc."]}, "run_times": {"this_property": ["r²SCAN DFPT Γ-point phonons, permittivity and Born charges with their ground state (8 atoms, 160 k-points): 21 s on 4 vCPUs (AMD EPYC)."]}}